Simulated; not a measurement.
{"formula": "K2RuCl4F2", "space_group": "C2/m", "property": "magnetic ordering temperature, exchange couplings and magnons", "method": {"name": "r²SCAN fit to collinear orders' energies, with a classical Monte Carlo", "program": "The DFT code and UppASD 6.0.2", "known_error": "On insulators in our tests, it came within a quarter of the measured ordering temperature for 8 of 17, and was mostly too high."}, "notes": ["The couplings are from the energies of collinear orders, with the relaxed crystal held. 18 runs were made, in cells of up to 36 atoms. The k-meshes have 24 to 63 points.", "The magnons are from linear spin-wave theory without anisotropy.", "The Curie–Weiss temperature is much rougher than an ordering temperature, and can have the wrong sign where couplings compete.", "A coupling's neighbours are the number of such pairs that an atom of its first site has, on average.", "With the same couplings, quantum spins S would have mean-field and Curie–Weiss temperatures (S + 1)/S times as large as these classical ones.", "The remaining notes are on the crystal's structure and ground state.", "r²SCAN can choose the wrong magnetic order, or give one to a crystal that really has none."], "caution": "The crystal's structure or ground state is in some doubt; see the notes after the results.", "structure": {"cell": {"a": 10.804, "b": 6.932, "c": 5.502, "beta": 101.52}, "sites": [["K", "4i", 0.3314, 0, 0.6863], ["Ru", "2a", 0, 0, 0], ["Cl", "8j", 0.096, 0.2431, 0.8045], ["F", "4i", 0.1417, 0, 0.2664]], "relaxed_in": "r²SCAN", "starting_structure": "a calculated one from the Alexandria database"}, "values": {"neel_temperature_K": 17, "mean_field_temperature_K": 25, "curie_weiss_temperature_K": -28, "model_keeps_the_order": true, "magnon_bandwidth_meV": 6.8, "fastest_magnon_speed_km_per_s": 4.4, "slowest_magnon_speed_km_per_s": 2.2, "mean_spins_with_what_they_induce_μB": {"Ru": 2.0}, "chief_couplings": [{"pair": "Ru–Ru", "distance_Å": 5.5, "neighbours": 2, "spins": "opposed", "J_meV": -1.54}, {"pair": "Ru–Ru", "distance_Å": 6.42, "neighbours": 4, "spins": "opposed", "J_meV": -0.94}, {"pair": "Ru–Ru", "distance_Å": 6.93, "neighbours": 2, "spins": "parallel", "J_meV": -0.14}, {"pair": "Ru–Ru", "distance_Å": 7.72, "neighbours": 4, "spins": "parallel", "J_meV": -0.02}, {"pair": "Ru–Ru", "distance_Å": 8.85, "neighbours": 4, "spins": "opposed", "J_meV": 0.01}, {"pair": "Ru–Ru", "distance_Å": 9.13, "neighbours": 4, "spins": "parallel", "J_meV": 0.0}]}, "ground_state": {"method": "r²SCAN", "program": "dft", "energy_above_hull_meV_per_atom": 15, "magnetic_order": "antiferromagnetic"}, "notes_on_the_results": {"notes": ["They are fitted to E = −Σ J e·e over pairs of unit vectors, so a positive J favours parallel spins. There are 6 couplings, out to 9.1 Å, which take in those of longer bonds. The fit misses the energies by 0.00 meV per spin, where those energies span 6.8 meV per spin.", "All of one atom's couplings add up to: Ru +6.46 meV. In such a sum each counts as positive where it favours this order. In the model, parallel spins lie 6.8 meV per spin above this order, with the structure held.", "In the model this order is stable against every small turn, so no spiral, canting or other order lies lower.", "The remaining notes are on the crystal's structure and ground state.", "Without a U, the gap in r²SCAN of a compound with moments on an open d shell can be several times too narrow.", "The ground state leaves out spin–orbit coupling, which is strong on Ru, and can change or remove the moments, and with them the order and any gap."]}, "run_times": {"this_property": ["r²SCAN single point, 18 runs (spin-polarised): from 12 s (18 atoms, 60 k-points) to 41 s (36 atoms, 30 k-points) on 16 vCPUs (Intel Xeon), summing to 6.4 min.", "UppASD, classical Heisenberg Monte Carlo temperature scan with the model's ground state and spin waves (2 spins and 20 couplings per cell, supercells of some thousands of spins): 23 s on 16 vCPUs (AMD EPYC).", "Together these used 1.8 vCPU-hours."]}}